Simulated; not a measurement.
{"formula": "Ca3AlN3", "space_group": "P2_1/c", "property": "Seebeck coefficient against doping and temperature", "of": {"carriers": "holes"}, "method": {"name": "Boltzmann equation at a constant relaxation time, on r²SCAN's bands with spin–orbit coupling", "program": "The DFT code and BoltzTraP2 26.3.1", "known_error": "In our only tests with gaps over 1 eV in r²SCAN, on three oxides and TiCoSb, whose gaps reach 2.2 eV, it fell short of all 14 measured coefficients, typically by a third. Our checks add no k-points between the lines that a note describes, so a value can occasionally be off by several times what they show, above all where many bands cross near an edge, as in a supercell."}, "notes": ["Each mass is that of one parabolic band with as many holes and the same conductivity or Seebeck coefficient.", "The values without an axis are for grains of all orientations side by side. In so low a symmetry the axes are the conductivity's principal ones, which are found anew at each doping and temperature.", "While one sign of carrier conducts, the coefficient depends on how the relaxation time changes with energy, and not on its length. The second set of values has scattering in proportion to the density of states, which in doped crystals missed measurements by more, nearly always falling short, and sometimes had the wrong sign.", "Doping only moves the Fermi level in the static crystal's bands, which is crude at 10²¹ per cm³. Phonon drag and polarons are left out, and whether the crystal can be so doped or so heated isn't calculated.", "The remaining notes are on the crystal's structure and ground state.", "The gap in r²SCAN is typically 20 to 30% too narrow, by our tests."], "caution": "Some of these results are doubtful; see the notes after them.", "values": {"net_doping_per_cm3": [1e+18, 1e+19, 1e+20, 1e+21], "seebeck_coefficient_microvolt_per_K": {"300 K": [752, 553, 356, 163], "600 K": [811, 613, 414, 217], "900 K": [847, 648, 450, 252]}, "seebeck_coefficient_with_scattering_by_density_of_states_microvolt_per_K": {"300 K": [698, 499, 304, 124], "600 K": [782, 584, 386, 192], "900 K": [826, 627, 429, 233]}, "seebeck_coefficient_by_axis_microvolt_per_K": {"best conducting": {"300 K": [760, 562, 364, 170], "600 K": [810, 612, 413, 213], "900 K": [838, 639, 441, 241]}, "second": {"300 K": [742, 543, 346, 151], "600 K": [801, 603, 404, 207], "900 K": [840, 641, 443, 245]}, "third": {"300 K": [750, 552, 355, 165], "600 K": [826, 628, 430, 235], "900 K": [870, 672, 474, 277]}}, "conductivity_over_relaxation_time_1e18_per_ohm_m_s": {"300 K": [0.0055, 0.055, 0.55, 4.9], "600 K": [0.0036, 0.035, 0.35, 3.3], "900 K": [0.0026, 0.026, 0.26, 2.4]}, "conductivity_over_relaxation_time_by_axis_1e18_per_ohm_m_s": {"best conducting": {"300 K": [0.0072, 0.071, 0.71, 6.5], "600 K": [0.0048, 0.047, 0.47, 4.4], "900 K": [0.0034, 0.034, 0.34, 3.2]}, "second": {"300 K": [0.0056, 0.056, 0.55, 4.8], "600 K": [0.0033, 0.033, 0.33, 3.0], "900 K": [0.0023, 0.023, 0.23, 2.2]}, "third": {"300 K": [0.0039, 0.038, 0.38, 3.3], "600 K": [0.0026, 0.026, 0.26, 2.4], "900 K": [0.0021, 0.021, 0.21, 2.0]}}, "fermi_level_below_the_valence_band_top_eV": {"300 K": [-0.17, -0.11, -0.05, 0.02], "600 K": [-0.39, -0.27, -0.15, -0.03], "900 K": [-0.64, -0.46, -0.28, -0.09]}, "conductivity_mass_in_electron_masses": {"300 K": [5.1, 5.1, 5.2, 5.8], "600 K": [7.9, 7.9, 8.0, 8.7], "900 K": [11, 11, 11, 12]}, "seebeck_mass_in_electron_masses": {"300 K": [7.4, 7.4, 7.4, 6.9], "600 K": [5.9, 5.9, 5.8, 5.5], "900 K": [5.1, 5.1, 5.1, 5.0]}, "highest_power_factor_over_relaxation_time_1e10_W_per_m_K2_s": {"300 K": 13, "600 K": 15, "900 K": 16}, "doping_at_that_power_factor_per_cm3": {"300 K": 8e+20, "600 K": 1e+21, "900 K": 1e+21}, "seebeck_coefficient_at_that_power_factor_microvolt_per_K": {"300 K": 185, "600 K": 217, "900 K": 252}, "gap_of_these_bands_eV": 3.1}, "structure": {"cell": {"a": 6.854, "b": 6.099, "c": 9.761, "beta": 93.83}, "sites": [["Ca", "4e", 0.076, 0.1419, 0.1495], ["Ca", "4e", 0.3529, 0.7175, 0.8047], ["Ca", "4e", 0.3729, 0.2069, 0.9238], ["Al", "4e", 0.1601, 0.5904, 0.0601], ["N", "4e", 0.1033, 0.0389, 0.3823], ["N", "4e", 0.2585, 0.6242, 0.5288], ["N", "4e", 0.3397, 0.0685, 0.6762]], "relaxed_in": "r²SCAN", "starting_structure": "a calculated one from the Materials Project"}, "ground_state": {"method": "r²SCAN", "program": "dft", "energy_above_hull_meV_per_atom": 0, "magnetic_order": "none"}, "notes_on_the_results": {"notes": ["The holes are so heavy that they may hop rather than move in bands, which the calculation assumes.", "The bands have a gap of 3.10 eV, against a gap of 3.10 eV without spin–orbit coupling.", "Within 0.3 eV of their top, the valence bands have maxima at a point near k = (0.42, 0, 0.36) (one valley), at the zone-boundary point k = (0.5, 0, −0.5) (one valley, 0.02 eV lower), at the zone-boundary point k = (0.5, 0.5, 0) (one valley, 0.04 eV lower), at the zone-boundary point k = (0.5, 0, 0) (one valley, 0.15 eV lower) and further off at other points. Here k is in the reciprocal axes of the conventional cell. Valleys with a barrier of under 15 meV between them count as one. Where two bands cross, the interpolation can make the crossing look like a valley.", "The sums count the calculated bands' states within 1.2 eV of the band edges, with BoltzTraP2's limit on the Fermi function's argument (fd._FD_XMAX) set to 60. For the second set, our script finds the mean squared velocity at each energy in bins of 0.005 meV, on up to eight randomly shifted k-meshes.", "BoltzTraP2 interpolated the bands from 433 k-points that symmetry leaves distinct, and misses further points near the edges by about 2 meV. The crystal's lattice planes lie up to 9.7 Å apart, so each k-point near a band edge was put on a line of 12 across the zone, at right angles to those planes. As a check, the sums were repeated with lines of half as many, and with a Fourier series that is smoother from one line to the next, each time with other random shifts. That changes the given tables of Seebeck coefficients and conductivities by 3% or less, with a coefficient's size taken as at least 86 μV/K and at most 500.", "The highest power factor is sought among the dopings of 10¹⁷ to 10²¹ per cm³ that give the coefficient the carriers' own sign, and leave the Fermi level within 0.5 eV of the gap. At 600 and 900 K it is still rising at one of those limits."]}, "run_times": {"this_property": ["r²SCAN+SOC single point with band energies, 3 runs (28 atoms, 24 k-points): from 32 s (bands at 26 k-points) to 83 s (bands at 111 k-points) on 16 vCPUs (AMD EPYC), summing to 2.5 min.", "r²SCAN+SOC single point with band energies, 2 runs (28 atoms, 24 k-points, bands at 155 k-points): 2.5 to 4.3 min each on 16 vCPUs (Intel Xeon).", "BoltzTraP2, band interpolation and Boltzmann transport, 3 runs (28 atoms, 28 bands): from 21 s (433 irreducible k-points) to 23 s (286 irreducible k-points) on 4 vCPUs, summing to 66 s.", "BoltzTraP2, band interpolation and search for valleys (28 atoms, 28 bands, 129 irreducible k-points): 4 s on 4 vCPUs (AMD EPYC).", "Together these used 2.6 vCPU-hours."]}}